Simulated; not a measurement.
{"formula": "LiAuSn", "space_group": "P6_3/mmc", "property": "optical response and colour of a metal", "method": {"name": "r²SCAN", "program": "dft", "known_error": "In our tests on 21 metals, its reflectance near 633 nm missed the measured one by 4 percentage points in the median, but by 19 to 28 in copper, TiN and AuAl₂, and in an earlier test by 38 in VN."}, "notes": ["The spectrum is that of independent particles, without local fields or spin–orbit coupling. The free electrons' damping isn't calculated, but taken as 0.1 eV. The transitions between bands are smeared by 0.1 eV, and their lifetimes, which would smooth peaks and dips, are left out.", "A reflectance is a flat surface's at normal incidence, and the colour is that of its mirror reflection in daylight. They and ε are means over polarisations. The film is free-standing and has that mean ε, and the sunlight is AM1.5G. The sphere is far smaller than the wavelength, and a value for a range is a mean over photon energy.", "r²SCAN puts the filled d bands of Au too high, so any transitions from them begin too low, in a true metal by some tenths of an eV.", "The lowest plasmon is taken as the first energy at which ε₁ rises through zero with an ε₂ under 2, or under 5 if that zero is sharp. The strongest peak of energy loss can lie far higher. Over 8 eV ε₁ often grazes zero, so the plasmon can be many eV wide, and another zero could have counted. Its energy hasn't been tested against measurement."], "structure": {"cell": {"a": 4.714, "c": 6.021}, "sites": [["Li", "2a", 0, 0, 0], ["Au", "2c", "1/3", "2/3", 0.25], ["Sn", "2d", "1/3", "2/3", 0.75]], "relaxed_in": "r²SCAN", "starting_structure": "a measured one from the Crystallography Open Database"}, "values": {"unscreened_plasma_energy_of_free_electrons_eV": 6.49, "least_unscreened_plasma_energy_over_polarisations_eV": 5.65, "polarisation_of_plasmon_and_onset": "along c", "lowest_plasmon_eV": 9.63, "interband_onset_eV": null, "reflectance_percent": {"450 nm": 66, "550 nm": 67, "633 nm": 67, "650 nm": 67}, "permittivity_at_633_nm": {"ε1": -10, "ε2": 25}, "interband_ε2": {"0.5 eV": 42, "0.75 eV": 43, "1 eV": 24, "1.25 eV": 21, "1.5 eV": 22, "2 eV": 23, "3 eV": 11, "5 eV": 3.1}, "plasmonic_quality_−ε1/ε2_at_633_nm": 0.41, "colour_CIELAB": {"L*": 85, "a*": 0, "b*": 0, "C*": 0}, "sunlight_absorbed_by_an_opaque_piece_percent": 30, "daylight_through_a_10_nm_film_percent": 20, "width_of_hyperbolic_range_eV": 0.0, "absorption_of_a_small_sphere_in_water_um2_per_um3": {"400 to 700 nm": 13, "700 to 1350 nm": 4.0}, "mean_interband_ε2_from_800_to_2500_nm": 30}, "ground_state": {"method": "r²SCAN", "program": "dft", "energy_above_hull_meV_per_atom": 0, "magnetic_order": "none"}, "notes_on_the_results": {"notes": ["The DFT code found the electrons' ground state again for the spectrum, with its own PAW datasets, at the structure that an earlier build had relaxed. The spectrum's ε₁ includes, at each photon energy, the part from the empty bands above those that are summed, and from the atoms' cores where their datasets allow that.", "The free electrons' plasma energy is 6.49 eV (5.6 across c and 7.9 along c). The plasmon is given for light polarised along c, where the crystal conducts best. That polarisation's ε₁ first rises through zero at 5.33 eV, but with an ε₂ of 2.5 that is too damped to count as a plasmon. With such a loss a zero counts only if its width is under a fifth of its energy, and this one's width is 2.10 eV. The lowest zero that is sharp, or has little loss, is the plasmon at 9.63 eV.", "Up to 8 eV, the mean ε₂ of the transitions between bands has local peaks of 26 at 1.8 eV and 3.9 at 5.9 eV. For light polarised along c, the ε₂ of the transitions between bands is already over 1 at 0.3 eV, the lowest energy that is looked at, so no onset is given. A clear window, in which it stays under 1 just above the plasmon, is looked for only where the plasmon lies under 5 eV.", "At 633 nm, depending on the polarisation, it reflects 64% across c and 71% along c, a contrast of 7 points.", "Between 0.5 and 5 eV, a small sphere of it in water absorbs with its most prominent peak at 4.56 eV, where its cross-section for each volume is 149 μm² per μm³ and ε is −2.9 + 1.7i for the polarisation that absorbs most. The sphere's plasmon needs ε₁ near −3.5 and a small ε₂.", "From 1.30 eV to 1.72 eV, ε₁ is negative for one polarisation and positive for another, and that is the widest of several such stretches. But to count as hyperbolic it has to be larger in size than ε₂ in both, and no such range is 0.05 eV wide. Within that stretch it comes nearest at 1.56 eV, where ε is 2.5 + 29i across c and −24 + 12i along c.", "ε₁ only grazes zero at the plasmon of 9.63 eV, so a small change in ε₁ would remove that crossing. At energies just above the plasmon it stays under 0.03, and it turns negative again at 9.85 eV. Its widest positive stretch after that is from 12.72 eV to the spectrum's end, at 21.01 eV."]}, "run_times": {"this_property": ["r²SCAN single point with independent-particle optics (6 atoms, 567 k-points, 37 empty bands, k·p interpolation between the k-points): 42 s on 16 vCPUs (Intel Xeon)."]}}